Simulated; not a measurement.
{"formula": "Na2YTiS4", "space_group": "P2/m", "property": "effective masses", "method": {"name": "r²SCAN without spin–orbit coupling or phonons, as the bare bands' conductivity masses, averaged over each edge's carriers at 300 K", "program": "The DFT code and BoltzTraP2 26.3.1", "known_error": "Our tests don't cover masses that fail their checks, or that are from a gap under 0.1 eV."}, "notes": ["Carrier masses, by BoltzTraP2 on the DFT code's bands in r²SCAN without spin–orbit coupling, whose gap is 0.09 eV. They are averaged over the carriers in all of a band edge's valleys at 300 K, with one relaxation time. Below, k is in the reciprocal axes of the conventional cell. The figures in these notes are only a guide, and aren't given as values.", "The remaining notes are on the crystal's structure and ground state.", "r²SCAN can choose the wrong magnetic order, or give one to a crystal that really has none."], "caution": "Some of these results are doubtful; see the notes after them.", "structure": {"cell": {"a": 6.572, "b": 3.823, "c": 6.959, "beta": 108.43}, "sites": [["Na", "1a", 0, 0, 0], ["Na", "1e", 0.5, 0.5, 0], ["Y", "1f", 0, 0.5, 0.5], ["Ti", "1g", 0.5, 0, 0.5], ["S", "2m", 0.2602, 0, 0.7255], ["S", "2n", 0.2793, 0.5, 0.2855]], "relaxed_in": "r²SCAN", "starting_structure": "a calculated one from the Alexandria database"}, "values": {"electron_mass_mₑ": null, "hole_mass_mₑ": null}, "ground_state": {"method": "r²SCAN", "program": "dft", "energy_above_hull_meV_per_atom": 46, "magnetic_order": "ferromagnetic", "kind_of_order_is_decided_in_this_method": false}, "notes_on_the_results": {"notes": ["Electrons, whose edge lies at the zone-boundary point k = (0.5, 0.5, −0.5): 0.55 mₑ at 9° from a, 1.34 at 9° from the normal to the ab plane and 2.50 along b, with a harmonic mean of 1.01. Their density-of-states mass, that of one band with both spins which would hold as many carriers as all their valleys do, is 0.71 mₑ. At the edge's own wavevector, the next band of its spin lies 0.30 eV higher. Among the states within 0.1 eV of the edge, that vertical distance falls to about 0.21 eV. The other spin's edge lies about 0.44 eV higher.", "Holes, whose edge lies at a point near k = (0.5, 0.23, 0): 0.95 mₑ along b, 1.94 at 2° from a and 14.9 at 2° from the normal to the ab plane, with a harmonic mean of 1.83. Their density-of-states mass, that of one band with both spins which would hold as many carriers as all their valleys do, is 2.40 mₑ. At the edge's own wavevector, the next band of its spin lies 2.29 eV lower. Among the states within 0.1 eV of the edge, that vertical distance falls to about 1.86 eV. The other spin's edge lies about 1.49 eV lower.", "With a gap under 0.1 eV the masses are unsure, since a slight error in the levels could close it, or change a light mass greatly.", "The remaining notes are on the crystal's structure and ground state.", "The magnetic order is undecided, since the lowest states are too close to rank with confidence.", "The gap depends on the order: in r²SCAN and on the same k-points, another state, with opposed spins and no net moment, has a gap that is 0.11 eV wider.", "Calculated moments can open a gap as narrow as this crystal's in one that is really a metal, as r²SCAN's do in TaSe₂, though a real gap may also be wider."]}, "run_times": {"this_property": ["r²SCAN single point with band energies, 6 runs (8 atoms, 560 k-points, spin-polarised): from 10 s (bands at 98 k-points) to 40 s (bands at 320 k-points) on 16 vCPUs, summing to 2.5 min.", "BoltzTraP2, band interpolation and Boltzmann transport (8 atoms, 5 bands, 617 irreducible k-points): 7 s on 4 vCPUs (Intel Xeon).", "Together these used 41 vCPU-minutes."]}}